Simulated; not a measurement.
{"formula": "Co4Si", "space_group": "I4/m", "property": "electric field gradients and quadrupole couplings", "method": {"name": "r²SCAN", "program": "dft", "known_error": "In our tests on 74 crystals, none a known magnet or with a U, 83 quadrupole couplings lay typically 10% from the measured ones, but small ones can be far off, and in four salts with nearly degenerate d orbitals Fe's Mössbauer splittings were mostly 1.6 to 3 times too large."}, "notes": ["The gradients are for atoms at rest. Vzz is the tensor's principal value of largest size. A coupling is the size of eQVzz/h, for the isotope's tabulated quadrupole moment Q (Stone, IAEA, INDC(NDS)-0833, 2021).", "The gradients are those of the magnetic state, whose order, uneven filling of the orbitals or slight distortion can give a site a gradient or an asymmetry that the structure's symmetry forbids. Where it makes a site's atoms differ, the largest is given. An NQR line leaves out the hyperfine field of that order, which would split it.", "The remaining notes are on the crystal's structure and ground state.", "r²SCAN puts the magnetic metals Cr, Fe and Co too low in energy beside many of their compounds, so one that has been made can seem unstable, most of all where that element is among its competing phases.", "r²SCAN can give a metal moments that are too large, or that the real one lacks, and can choose the wrong order."], "caution": "Some of these results are doubtful; see the notes after them.", "values": {"sites": {"Co": {"Vzz_1e21_V_per_m2": 1.11, "asymmetry": 0.28, "Vzz_axis": "at right angles to c", "isotope": "59Co", "quadrupole_coupling_size_MHz": 11.3, "highest_NQR_line_MHz": 2.4}, "Si": {"Vzz_1e21_V_per_m2": 0.49, "asymmetry": 0.0}}}, "structure": {"cell": {"a": 5.488, "c": 3.594}, "sites": [["Co", "8h", 0.1972, 0.3969, 0], ["Si", "2a", 0, 0, 0]], "relaxed_in": "r²SCAN", "starting_structure": "a calculated one from the Alexandria database"}, "ground_state": {"method": "r²SCAN", "program": "dft", "energy_above_hull_meV_per_atom": 84, "magnetic_order": "ferromagnetic"}, "notes_on_the_results": {"notes": ["By Löwdin's projections, Co's d orbitals hold 7.82 electrons, and dxy + dx²−y² − (dxz + dyz)/2 − dz² is +0.08, with z along the axis of Vzz. These counts move charge from anions to cations, so they compare only between sites with like neighbours, and to about 0.03 electron. A positive imbalance makes Vzz more positive, but uneven p orbitals, which aren't counted, often outweigh it.", "At Si, a coarser mesh of k-points may change the gradient by up to a quarter, or by 0.04 × 10²¹ V/m² where it is small.", "The remaining notes are on the crystal's structure and ground state.", "Another structure of this formula, one from Alexandria in space group P-1, lies 11 meV per atom below the crystal."]}, "run_times": {"this_property": ["r²SCAN single point with electric field gradients (5 atoms, 8,788 k-points, spin-polarised): 3.4 min on 32 vCPUs (AMD EPYC).", "r²SCAN single point with electric field gradients (5 atoms, 4,000 k-points, spin-polarised): 81 s on 16 vCPUs (AMD EPYC).", "r²SCAN single point, with its SCF unconverged (5 atoms, 2,048 k-points, spin-polarised): 5.2 min on 4 vCPUs (AMD EPYC).", "r²SCAN single point (5 atoms, 2,048 k-points, spin-polarised): 67 s on 16 vCPUs (AMD EPYC).", "Together these used 2.8 vCPU-hours."]}}